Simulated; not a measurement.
{"formula": "Li3CuF7", "space_group": "Cm", "property": "orbital make-up of the electronic states", "method": {"name": "r²SCAN, with Löwdin's projections of the states", "program": "our DFT code", "known_error": "In our tests on 61 crystals, our DFT code and VASP agreed within 0.05 eV on a centre and 1 point on a share nine times in ten, but another choice of orbitals often changes a share by 10 to 60% of itself, and typically moves a centre by 0.1 eV, or by 0.3 for an early metal's d and 0.7 for a metal's p."}, "notes": ["Our DFT code projects the states on free atoms' orbitals, made orthogonal by Löwdin's method, and our own script averages over energy, so counts and shares are approximate.", "A shell's centre is the mean energy of the middle 80% of its filled states, over all its element's atoms, and its marks are the means around their 10% and 90% points. Its count includes its share of the bonds, so a formally empty shell has one too.", "What a shell has below the lowest energy that is counted, as in the 2s bands of N, O and F, is left out, so its count can be short.", "Energies are from the valence-band top, and states are counted down to −12 eV. A shell may have gaps between its marks, so its centre is a mean and needn't be a level. Weight in a distant band can pull a mark far out, and the centre too.", "The shares of the highest filled and the lowest empty state are means over any states that are degenerate with them. Those within 0.3 eV can differ, since a flatter band nearby can outweigh that state.", "The rest of the states lies in shells that aren't named, such as most elements' outer s, or in no orbital, as between the atoms. Most metals' empty p shells aren't projected on, so their neighbours' counts and shares take in part of that weight.", "The remaining notes are on the crystal's structure and ground state.", "r²SCAN can choose the wrong magnetic order, or give one to a crystal that really has none."], "caution": "The crystal's structure or ground state is in some doubt; see the notes after the results.", "values": {"filled_shells": {"Cu 3d": {"electrons_per_atom": 8.6, "centre_eV": -4.05, "lower_mark_eV": -5.7, "upper_mark_eV": -1.2}, "F 2p": {"electrons_per_atom": 5.6, "centre_eV": -2.02, "lower_mark_eV": -4.5, "upper_mark_eV": -0.6}}, "shares_within_0.3_eV_of_the_valence_band_top_percent": {"F 2p": 84, "Cu 3d": 14, "the rest": 1}, "shares_within_0.3_eV_of_the_conduction_band_bottom_percent": {"F 2p": 71, "Cu 3d": 27, "the rest": 2}, "shares_of_the_highest_filled_state_percent": {"F 2p": 81, "Cu 3d": 18, "the rest": 2}, "shares_of_the_lowest_empty_state_percent": {"F 2p": 65, "Cu 3d": 33, "the rest": 3}}, "structure": {"cell": {"a": 7.294, "b": 6.627, "c": 5.248, "beta": 109.46}, "sites": [["Li", "2a", 0, 0, 0], ["Li", "4b", 0.1372, 0.2339, 0.532], ["Cu", "2a", 0.4861, 0, 0.8778], ["F", "2a", 0.0279, 0, 0.3556], ["F", "2a", 0.2256, 0, 0.879], ["F", "2a", 0.7238, 0, 0.7917], ["F", "4b", 0.0601, 0.3084, 0.1287], ["F", "4b", 0.412, 0.1954, 0.6218]], "relaxed_in": "r²SCAN", "starting_structure": "a calculated one from the Alexandria database"}, "ground_state": {"method": "r²SCAN", "program": "our DFT code", "energy_above_hull_meV_per_atom": 73, "magnetic_order": "antiferromagnetic", "kind_of_order_is_decided_in_this_method": false}, "notes_on_the_results": {"notes": ["The remaining notes are on the crystal's structure and ground state.", "The magnetic order is undecided, since the lowest states are too close to rank with confidence.", "Without a U, the gap in r²SCAN of a compound with moments on an open d shell can be several times too narrow."]}, "run_times": {"this_property": ["Our DFT code, r²SCAN single point with density of states (22 atoms, 150 k-points, 792-point k-mesh for the density of states, spin-polarised): 45 s on 16 vCPUs (AMD EPYC)."]}}